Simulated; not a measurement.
{"formula": "CsMnGe2Br8", "space_group": "P-1", "property": "band gap", "method": {"name": "HSE06, without phonons or spin–orbit coupling", "program": "dft", "known_error": "We have no test on such magnets, and in our tests on 44 magnetic insulators of 3d metals HSE06 missed the measured gap by 0.7 eV on average."}, "notes": ["The least direct gap is taken within one spin.", "HSE06's band edges were sought on its k-mesh, at points where the ground state's bands lie at or near their edges, and where its own levels pointed to a narrower gap. So a place that symmetry doesn't fix is usually taken from those bands, and is only rough.", "HSE06 can hold up moments and open a false gap in a compound that is really a metal, as many with one d electron or a mixed valence are.", "Coordinates of k are in the reciprocal axes of the conventional cell.", "The remaining notes are on the crystal's structure and ground state.", "r²SCAN+U+rVV10 can choose the wrong magnetic order, or give one to a crystal that really has none."], "caution": "The crystal's structure or ground state is in some doubt; see the notes after the results.", "values": {"band_gap_eV": 0.99, "gap_type": "indirect", "valence_top_at": "near k = (0.03, −0.13, 0.42)", "conduction_bottom_at": "near k = (0.51, 0.26, 0.02)", "least_direct_gap_eV": 1.13, "least_direct_gap_at": "near k = (0.5, 0.25, −0.4)", "sizes_of_the_largest_moments_within_atomic_spheres_μB": {"Mn": 3.97}}, "structure": {"cell": {"a": 6.841, "b": 7.216, "c": 9.193, "alpha": 89.51, "beta": 90.74, "gamma": 60.63}, "sites": [["Cs", "1a", 0, 0, 0], ["Mn", "1b", 0, 0, 0.5], ["Ge", "2i", 0.2117, 0.3231, 0.3382], ["Br", "2i", 0.1002, 0.2001, 0.6754], ["Br", "2i", 0.1757, 0.6482, 0.6904], ["Br", "2i", 0.3075, 0.306, 0.0824], ["Br", "2i", 0.3527, 0.8909, 0.3677]], "relaxed_in": "r²SCAN+U+rVV10 (U = 1.7 eV on Mn)", "starting_structure": "a calculated one from the Alexandria database"}, "ground_state": {"method": "r²SCAN+U+rVV10", "program": "dft", "energy_above_hull_meV_per_atom": 121, "band_gap_eV": 0.34, "magnetic_order": "ferromagnetic", "kind_of_order_is_decided_in_this_method": false}, "notes_on_the_results": {"notes": ["Both edges belong to the majority spin.", "The remaining notes are on the crystal's structure and ground state.", "The crystal's strongest bonds, judged by their lengths, formed chains before its relaxation, and now form a three-dimensional network.", "The magnetic order is undecided, since the lowest states are too close to rank with confidence."]}, "run_times": {"this_property": ["HSE06 single point with band energies, 2 runs (12 atoms, 3×3×3 k-mesh, bands at 11 k-points, spin-polarised): 55 s each on 16 vCPUs (Intel Xeon).", "PBEsol+U single point, 2 runs (12 atoms, 8 k-points, spin-polarised): 10 to 13 s each on 4 vCPUs (Intel Xeon).", "PBEsol+U search for the lowest filling of the orbitals (12 atoms, 8 k-points, spin-polarised, light settings): 12 s on 4 vCPUs (Intel Xeon).", "Together these used 32 vCPU-minutes."]}}